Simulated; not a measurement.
{"formula": "Y2Si2O7", "space_group": "P2_1/m", "property": "point defect", "of": {"defect": "P on Si's site", "site": ["Si", "2e", 0.7131, 0.25, 0.1326]}, "method": {"name": "DD-RSH-CAM supercell at one k-point, with the atoms held where r²SCAN left them after a search in PBEsol, and corrected for its size", "program": "VASP 6.6.1, with our DFT code for the band gap and the permittivities, and pydefect 0.10.1 for the correction", "known_error": "Seventeen donors' levels were 0.19 eV from measured ones on average, but the six deeper than 0.1 eV were 0.4 off and the worst 1.7."}, "notes": ["Only the nearest neighbours are listed, so longer bonds may be left out.", "In our tests on nine oxides of Zn, Cd or main-group metals, DD-RSH-CAM's gap was always wider than the measured one, by 0.7 eV on average. So this gap may be too wide, and levels may lie nearer one edge or both than is given.", "The remaining notes are on the crystal's structure and ground state.", "A real form can lie above another if it is made at high pressure or temperature. DFT can also misrank two forms, as r²SCAN puts rutile above anatase, and hcp Co above bcc.", "The gap in r²SCAN is typically 20 to 30% too narrow, by our tests."], "caution": "Some of these results are doubtful; see the notes after them.", "structure": {"cell": {"a": 5.039, "b": 8.074, "c": 7.342, "beta": 108.82}, "sites": [["Y", "4f", 0.2296, 0.0079, 0.2521], ["Si", "2e", 0.1532, 0.25, 0.5732], ["Si", "2e", 0.7131, 0.25, 0.1326], ["O", "2e", 0.4279, 0.25, 0.1856], ["O", "2e", 0.9288, 0.25, 0.6872], ["O", "2e", 0.9897, 0.25, 0.3354], ["O", "4f", 0.2173, 0.5847, 0.9663], ["O", "4f", 0.3305, 0.0805, 0.5934]], "relaxed_in": "r²SCAN", "starting_structure": "a calculated one from the Materials Project"}, "values": {"host_band_gap_eV": 9.06, "stable_charges": [1, -1], "transition_levels": [{"charges": "+1/-1", "above_valence_band_eV": 6.49, "below_conduction_band_eV": 2.58}]}, "ground_state": {"method": "r²SCAN", "program": "our DFT code", "energy_above_hull_meV_per_atom": 6, "magnetic_order": "none"}, "notes_on_the_results": {"notes": ["Charges from +1 to −1 were calculated, in a supercell of 66 atoms whose images lie 9.5 Å apart. There, at one mean-value k-point, away from Γ, VASP relaxed 13 defect structures with PBEsol, and then, with r²SCAN, the best at each charge that the defect held. A relaxation stops, often at its first step in the second functional, once it is predicted to gain under 4 meV more in the first or 8 meV in the second, and that gain is counted. One that runs out of steps may have up to 50 meV left. The size correction (after Kumagai and Oba) uses a static permittivity of 8.8 to 10.1 by axis. Of two sites it is on the one that is lowest at a charge of +1, by 0.07 eV in PBEsol. Its other charges were started only there, and on another site its levels may differ.", "VASP then ran DD-RSH-CAM on three of the defect's structures and on the perfect cell, with the atoms held. Those are the states that were stable in r²SCAN or might become so, and the hybrid hasn't tested any other charge. The valence-band top is the perfect cell's highest level, moved by r²SCAN's step from its k-point to the true top, and the gap of 9.1 eV is DD-RSH-CAM's by our DFT code. DD-RSH-CAM's share of exact exchange falls from 100% at short range to 32% at long range, which is the inverse of the crystal's electronic permittivity, and is half way between at 0.3 Å.", "As the Fermi level rises through the gap, the defect's charge goes from +1 to −1. (+1/−1) lies 6.49 eV above the valence-band top and 2.58 eV below the conduction-band bottom. It takes more than one electron at once (negative U), and there the charge 0 lies 1.06 eV higher.", "Counting from the valence-band top, the study from r²SCAN's energies, in HSE06's gap of 7.1 eV, has (+1/−1) at 4.76 eV. That puts (+1/−1) 2.31 eV below HSE06's conduction-band bottom.", "At a charge of +1, it has 4 O at 1.52 to 1.60 Å, where Si had 4 O at 1.61 to 1.68 Å. At a charge of −1, it has 3 O at 1.60 Å, where Si had 4 O at 1.61 to 1.68 Å (of which 1 O is now 2.91 Å away), and lies 1.1 Å off the site.", "At a charge of +1, DD-RSH-CAM leaves a force of 0.8 eV/Å, net of any in the perfect cell, on an atom, so that state might gain up to some tenths of an eV by relaxing.", "The remaining notes are on the crystal's structure and ground state.", "The crystal lies 6 meV per atom above another structure of this formula, a measured one (COD 2013549) in space group C2/m."]}, "run_times": {"this_property": ["Our DFT code, r²SCAN DFPT permittivity and Born charges with their ground state (22 atoms, 36 k-points, further k-points of its own for the field's response): 42 s on 4 vCPUs (Intel Xeon 6975P-C).", "Our DFT code, RPA@r²SCAN dielectric matrix at one q-point with its ground state (22 atoms, 3 k-points, 1,179 empty bands, 150 eV screening cutoff): 16 s on 16 vCPUs (AMD EPYC).", "Our DFT code, DD-RSH-CAM single point (22 atoms, 24 k-points): 67 s on 16 vCPUs (Intel Xeon).", "Our DFT code, DD-RSH-CAM's screened stand-in single point with band energies (22 atoms, 24 k-points, bands at 1 k-point): 49 s on 16 vCPUs (AMD EPYC).", "Our DFT code, r²SCAN single point (22 atoms, 36 k-points): 6 s on 4 vCPUs (AMD EPYC 9R45).", "Our DFT code, HSE06 single point with band energies (22 atoms, 24 k-points, bands at 1 k-point): 43 s on 16 vCPUs (AMD EPYC).", "Our DFT code, r²SCAN single point with band energies (22 atoms, 72 k-points, bands at 4 k-points): 31 s on 4 vCPUs (Intel Xeon Platinum 8259CL).", "Our DFT code, r²SCAN DFPT Γ-point phonons, permittivity and Born charges with their ground state (22 atoms, 36 k-points, further k-points of its own for the field's response): 3.3 min on 4 vCPUs (Intel Xeon Platinum 8259CL).", "pydefect, finite-size charge corrections, 14 runs: 2 to 3 s each on 4 vCPUs (AMD EPYC), summing to 35 s.", "Its runs, timed or not, include those on the perfect crystal, and the semilocal search for the defect's structures."]}}